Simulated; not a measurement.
{"formula": "Ni2InO4", "space_group": "Fd-3m", "property": "Bader charges", "method": {"name": "r²SCAN+U (U = 2.4 eV on Ni), with Bader's analysis of the density", "program": "our DFT code", "known_error": "In our tests on over 100 crystals, our DFT code's and VASP's mean charges of an element differed by 0.01 e in the median, and by about 0.3 e at most, in perchlorates, where our DFT code's match a calculation with all the electrons."}, "notes": ["A Bader charge is not an oxidation state: in a salt it's usually smaller, and in an alloy it also counts how the atoms share the space.", "Our own script averages the atoms' charges, and gives any maximum of the density on a bond between two like atoms of a non-metal or metalloid to those atoms.", "Electrons between the atoms, as in an electride, count as an atom's unless the density has a maximum there.", "The remaining notes are on the crystal's structure and ground state.", "r²SCAN+U can choose the wrong magnetic order, or give one to a crystal that really has none."], "caution": "The crystal's structure or ground state is in some doubt; see the notes after the results.", "structure": {"origin_choice": 2, "cell": {"a": 8.528}, "sites": [["Ni", "16c", 0, 0, 0], ["In", "8b", 0.375, 0.375, 0.375], ["O", "32e", 0.2357, 0.2357, 0.2357]], "relaxed_in": "r²SCAN+U (U = 2.4 eV on Ni)", "starting_structure": "a calculated one from the Open Quantum Materials Database"}, "values": {"mean_charges_e": {"Ni": 1.4, "In": 1.84, "O": -1.16}, "mean_basin_volumes_Å3": {"Ni": 8.2, "In": 14.3, "O": 11.7}}, "ground_state": {"method": "r²SCAN+U", "program": "our DFT code", "energy_above_hull_meV_per_atom": 63, "magnetic_order": "ferromagnetic"}, "notes_on_the_results": {"notes": ["The remaining notes are on the crystal's structure and ground state.", "The crystal comes out as a metal with its U, which suits insulators: a U favours moments, and an order of charges or orbitals that would open a gap can be missed."]}, "run_times": {"this_property": ["Our DFT code, r²SCAN+U single point with Bader charges (14 atoms, 8×8×8 k-mesh, spin-polarised): 52 s on 4 vCPUs (AMD EPYC)."]}}